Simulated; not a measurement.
{"formula": "ZrTiO4", "space_group": "Cmmm", "property": "orbital make-up of the electronic states", "method": {"name": "r²SCAN, with Löwdin's projections of the states", "program": "our DFT code", "known_error": "In our tests on 61 crystals, our DFT code and VASP agreed within 0.05 eV on a centre and 1 point on a share nine times in ten, but another choice of orbitals often changes a share by 10 to 60% of itself, and typically moves a centre by 0.1 eV, or by 0.3 for an early metal's d and 0.7 for a metal's p."}, "notes": ["Our DFT code projects the states on free atoms' orbitals, made orthogonal by Löwdin's method, and our own script averages over energy, so counts and shares are approximate.", "A shell's centre is the mean energy of the middle 80% of its filled states, over all its element's atoms, and its marks are the means around their 10% and 90% points. Its count includes its share of the bonds, so a formally empty shell has one too.", "What a shell has below the lowest energy that is counted, as in the 2s bands of N, O and F, is left out, so its count can be short.", "Energies are from the valence-band top, and states are counted down to −12 eV. A shell may have gaps between its marks, so its centre is a mean and needn't be a level. Weight in a distant band can pull a mark far out, and the centre too.", "The shares of the highest filled and the lowest empty state are means over any states that are degenerate with them. Those within 0.3 eV can differ, since a flatter band nearby can outweigh that state.", "The rest of the states lies in shells that aren't named, such as most elements' outer s, or in no orbital, as between the atoms. Most metals' empty p shells aren't projected on, so their neighbours' counts and shares take in part of that weight.", "The remaining notes are on the crystal's structure and ground state.", "The gap in r²SCAN is typically 20 to 30% too narrow, by our tests."], "structure": {"cell": {"a": 6.648, "b": 6.724, "c": 3.119}, "sites": [["Zr", "2a", 0, 0, 0], ["Ti", "2c", 0.5, 0, 0.5], ["O", "4h", 0.2059, 0, 0.5], ["O", "4i", 0, 0.3143, 0]], "relaxed_in": "r²SCAN", "starting_structure": "a calculated one from the Alexandria database"}, "values": {"filled_shells": {"Zr 4d": {"electrons_per_atom": 1.7, "centre_eV": -3.57, "lower_mark_eV": -4.7, "upper_mark_eV": -1.5}, "Ti 3d": {"electrons_per_atom": 1.9, "centre_eV": -3.46, "lower_mark_eV": -4.6, "upper_mark_eV": -1.7}, "O 2p": {"electrons_per_atom": 4.9, "centre_eV": -2.55, "lower_mark_eV": -4.4, "upper_mark_eV": -0.9}}, "shares_within_0.3_eV_of_the_valence_band_top_percent": {"O 2p": 98, "Ti 3d": 1, "the rest": 1}, "shares_within_0.3_eV_of_the_conduction_band_bottom_percent": {"Ti 3d": 81, "Zr 4d": 10, "O 2p": 7, "the rest": 2}, "shares_of_the_highest_filled_state_percent": {"O 2p": 99, "Ti 3d": 1}, "shares_of_the_lowest_empty_state_percent": {"Ti 3d": 82, "Zr 4d": 9, "O 2p": 4, "the rest": 5}}, "ground_state": {"method": "r²SCAN", "program": "our DFT code", "energy_above_hull_meV_per_atom": 79, "magnetic_order": "none"}, "notes_on_the_results": {"notes": ["The remaining notes are on the crystal's structure and ground state.", "Another structure of this formula, one from Alexandria in space group P2/c, lies 74 meV per atom below the crystal."]}, "run_times": {"this_property": ["Our DFT code, r²SCAN single point with density of states (6 atoms, 288 k-points, 2,592-point k-mesh for the density of states): 18 s on 4 vCPUs (AMD EPYC)."]}}